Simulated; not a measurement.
{"defect": "interstitial H", "place": "1.0 Å into the amorphous SiO₂ from interface 2, orthorhombic HfO₂(100) over amorphous SiO₂", "stack": "orthorhombic HfO₂(100) on amorphous SiO₂", "series": ["interstitial H in a stack of orthorhombic HfO₂(100) on amorphous SiO₂, by its depth at interface 2, orthorhombic HfO₂(100) over amorphous SiO₂"], "model": "The clean cell has 261 atoms and is 11.3 × 11.3 Å in the plane. It repeats 13 Å of orthorhombic HfO₂ and 13 Å of amorphous SiO₂, with no vacuum. The periodic stack has 13 Å of orthorhombic HfO₂(100), at its own lattice, and 13 Å of amorphous SiO₂, with two abrupt interfaces and no hydrogen. The crystal's longest axis is normal to the interfaces, so it is polarised along them, and not across them. The glass was melted and quenched between the crystal's faces, with springs to keep the crystal whole, on the learned potential NEP89, and then annealed on the learned potential PET-MAD, while a restraint kept the layers from polarising along the normal. This one was chosen from 8 that r²SCAN relaxed, by their energies, gaps, built-in fields and odd coordinations. r²SCAN aged it by keeping whichever of 210 local disturbances lowered it, and relaxed its atoms and its period. It is one model of many possible local structures.", "method": "Plane-wave PAW DFT in our DFT code, with waves that fade out about a cutoff of 510 eV and end at 561, the one k-point (¼, ¼, ¼) and 0.01 eV of Gaussian smearing. The meta-GGA r²SCAN and the screened hybrid HSE06 each relaxed all the atoms, at a fixed lattice. The learned potential PET-MAD, which knows no charge, relaxed 78 starts near this site and proposed 27 forms. Rough neutral single points, and then the relaxed states' orbitals, suggested which charges could be stable with the Fermi level between about -0.4 and 7.0 eV on HSE06's scale below. No charge past ±4 was tried, nor past ±2 in a cell that differs from the clean one only by an O atom or an added H. r²SCAN relaxed the likeliest forms, and some that were built by rule, with the charge +2, +1, 0 or −1. In each charge that it held, it also relaxed any new form among the lowest two that another learned potential found from those forms and 32 or more distortions. That search had two rounds, whose starts and forms are counted together, repeats included. The second had more and other distortions, and handed up to twice as many forms to r²SCAN. HSE06 relaxed the lowest of them and further starts, with the charge +1, 0 or −1. Each charge's lowest state was then solved again, in every functional, with a free spin and a search for lower electronic states. A charge counts only if it stays at the defect. Its periodic images are removed by this study's own solution of Komsa and Pasquarello's model, with a Gaussian charge and a fitted dipole between layers of calculated permittivity, lined up at the far atoms. As a check, HSE06 relaxed each state again in a cell of twice the area, without that search. A layer's band edges are calculated apart, in the same functional on a k-mesh, and lined up by the potential at its inner atoms. They are the bulk material's, and lack a thin layer's confinement, though a monolayer's are those of the lone sheet. A crystal's have r²SCAN's shift from spin–orbit coupling, which nothing else has, and a glass's lie in the tails of its bands. No energy has vibrations or temperature.", "known_errors": "Against 10 measured levels of dangling bonds at Si and SiC under SiO₂, HSE06 was 0.58 eV off on average (28% of the gap). That failed our check, as it did no better between like cases than predicting no change. On Si its +1/0 levels were on average 0.31 eV too low (28%), and its 0/−1 levels 0.13 eV too high (12%). On SiC those of a C adatom over a second-layer C, which may not be the measured centre, were 2.01 eV too high (62%). Against 46 measured levels of main-group defects in bulk crystals, placed in the middle of such stacks' channels, HSE06 gave a value for 43, and was 0.13 eV off on average (7% of the gap). That missed our marks, but beat predicting no change between like cases. Against 24 measured levels of transition metals placed likewise, HSE06 was 0.18 eV off on average (13% of the gap). That passed our check. Against 9 measured levels in insulators, which are less surely assigned, HSE06 gave a value for 7, and was 0.54 eV off on average (8% of the insulator's calculated gap), mostly too low. That missed our marks, but beat predicting no change between like cases. Against 36 measured valence offsets at insulators, HSE06 was 0.73 eV off on average (36% of their size), mostly too low. That missed our marks, but beat predicting no change between like cases. HSE06's isotropic hyperfine couplings were a median of 22% from 9 measured ones. That missed our marks, but beat predicting no change between like cases. This stack's HSE06 barrier for holes from orthorhombic HfO₂ into amorphous SiO₂, as a mean over its interfaces, is 0.52 eV (52%) under the median of 2 laboratories' measurements. A 4×4 k-mesh moved r²SCAN's formation energies of seven defects by up to 0.03 eV (about 1%) in a stack on Si that is 12 Å wide, and a Si vacancy's by 0.18 eV (about 5%) in one of 11 Å. The search for forms had one round unless the method says two, and it can miss a lower one, above all in a glass. After one round, a harder search put some charge over 0.1 eV lower in r²SCAN in 18 of 70 random defects, by 0.55 eV on average (19% of those formation energies) and up to 1.3. After two, a third round did so in 8 of 50 others, by 0.47 eV on average (23% of those formation energies) and up to 1.0. A state with fewer than two unpaired electrons had our DFT code's light search for lower electronic states, and its standard one lowered none of 180 such states. In 139 defects, VASP's r²SCAN levels on the same structures differed by 0.02 eV on average (0.8% of the first layer's HSE06 gap).", "notes": ["In HSE06's charge 0 the H is no atom or hydride, but still a proton on an anion, and each electron beyond charge +1 lies on the stack's own atoms beside it.", "The defect may have further levels in its own layer's wider gap, since a charge whose orbital lies in the bands of orthorhombic HfO₂ can't be kept on it here."], "conventions": "Edges, levels and orbitals count from each functional's own valence edge of orthorhombic HfO₂, where that layer comes nearest to the defect. A formation energy has the Fermi level there, and exchanges atoms with H₂ molecules. Atoms keep their numbers in the clean stack. The near atoms' places count from the defect's centre, with z across the layers. Each is at its periodic image nearest that, so a bond may cross the cell's edge. An IAO charge is an atom's charge in our DFT code's intrinsic atomic orbitals. A distortion includes any shift of whole layers against each other, which so small a cell can exaggerate.", "band_edges_eV": {"HSE06": {"orthorhombic HfO₂": {"valence": 0.0, "conduction": 6.03}, "amorphous SiO₂": {"valence": -0.44, "conduction": 7.03}}, "HISS": {"orthorhombic HfO₂": {"valence": 0.0, "conduction": 6.91}, "amorphous SiO₂": {"valence": -0.47, "conduction": 8.07}}, "TASK": {"orthorhombic HfO₂": {"valence": 0.0, "conduction": 5.81}, "amorphous SiO₂": {"valence": -0.42, "conduction": 8.08}}, "r²SCAN": {"orthorhombic HfO₂": {"valence": 0.0, "conduction": 4.89}, "amorphous SiO₂": {"valence": -0.36, "conduction": 6.0}}, "G₀W₀ from HSE06, in the bulk crystal, on HSE06's scale, with no like correction to the defect's levels": {"known_error": "G₀W₀'s edges aren't shown to be better than the hybrids'. It has no vertex terms or vibrations, its gap of Si is 1.41 eV, or 26% over the 1.12 measured at room temperature, and a start from r²SCAN made seven crystals' gaps 6 to 15% narrower.", "orthorhombic HfO₂": {"valence": -0.82, "conduction": 6.08}}}, "lowest held charges as the Fermi level rises through the gap of orthorhombic HfO₂": {"HSE06": ["+1", "−1"], "HISS": ["+1", "−1"], "TASK": ["+1", "−1"], "r²SCAN": ["+1", "−1"]}, "charge_transition_levels": [{"charges": "+1/0", "eV": {"HSE06": 5.5, "HISS": 6.23, "TASK": 5.19, "r²SCAN": 4.69}, "against orthorhombic HfO₂": {"in the gap": ["HSE06", "HISS", "TASK", "r²SCAN"]}, "in_HSE06": {"both_charges_can_be_the_lowest": false, "mass_weighted_distortion_angstrom_root_u": 6.9, "note": "The two charges differ in their bonds, so the distortion and any relaxation energy include that rebonding, which may have a barrier.", "from the edges of orthorhombic HfO₂, eV": {"over_valence": 5.5, "under_conduction": 0.53}, "from the edges of amorphous SiO₂, eV": {"over_valence": 5.94, "under_conduction": 1.53}, "at the fixed atoms of charge 0": {"vertical_level_eV": 3.74, "relaxation_energy_eV": 1.76}, "eV in a cell of twice the area": 5.44}}, {"charges": "+1/−1", "eV": {"HSE06": 4.54, "HISS": 5.24, "TASK": 4.08, "r²SCAN": 3.69}, "against orthorhombic HfO₂": {"in the gap": ["HSE06", "HISS", "TASK", "r²SCAN"]}, "in_HSE06": {"both_charges_can_be_the_lowest": true, "mass_weighted_distortion_angstrom_root_u": 10.3, "note": "The two charges differ in their bonds, so the distortion and any relaxation energy include that rebonding, which may have a barrier.", "from the edges of orthorhombic HfO₂, eV": {"over_valence": 4.54, "under_conduction": 1.49}, "from the edges of amorphous SiO₂, eV": {"over_valence": 4.98, "under_conduction": 2.49}, "eV in a cell of twice the area": 4.52}}, {"charges": "0/−1", "eV": {"HSE06": 3.58, "HISS": 4.24, "TASK": 2.98, "r²SCAN": 2.7}, "against orthorhombic HfO₂": {"in the gap": ["HSE06", "HISS", "TASK", "r²SCAN"]}, "in_HSE06": {"both_charges_can_be_the_lowest": false, "mass_weighted_distortion_angstrom_root_u": 11.6, "note": "The two charges differ in their bonds, so the distortion and any relaxation energy include that rebonding, which may have a barrier.", "from the edges of orthorhombic HfO₂, eV": {"over_valence": 3.58, "under_conduction": 2.45}, "from the edges of amorphous SiO₂, eV": {"over_valence": 4.02, "under_conduction": 3.46}, "at the fixed atoms of charge −1": {"vertical_level_eV": 0.18, "relaxation_energy_eV": 3.4}, "eV in a cell of twice the area": 3.6}}], "U = E(q+1) + E(q−1) − 2E(q), in eV, by q": {"0": {"HSE06": -1.92, "HISS": -1.99, "TASK": -2.22, "r²SCAN": -1.98}}, "charge_states": [{"charge": "+1", "formation_energy_eV": {"HSE06": -4.43, "HISS": -5.15, "r²SCAN": -3.59}, "in_HSE06": {"net_spin_moment_mu_B": 0, "atoms": [{"atom": "H262", "bonds_angstrom": {"O150": 0.964}, "iao_charge": 0.4}, {"atom": "Hf10", "bonds_angstrom": {"O203": 2.075, "O216": 2.12, "O114": 2.152, "O143": 2.163, "O95": 2.169, "O109": 2.173, "O125": 2.177}, "iao_charge": 1.6, "iao_charge_in_the_clean_stack": 1.65}, {"atom": "O150", "bonds_angstrom": {"H262": 0.964, "Si171": 1.804, "Hf1": 2.228}, "bond_angles_degrees": [95.4, 122.6, 122.9], "iao_charge": -0.78, "iao_charge_in_the_clean_stack": -0.81}], "new_bonds_angstrom": {"O150–H262": 0.96}, "broken_bonds_angstrom": {"Hf10–O150": 3.27}, "largest_move_of_a_host_atom_angstrom": {"within 5 Å": 0.68, "beyond": 0.15}, "included_correction_for_periodic_images_eV": 0.02, "near_atoms_angstrom": {"H262": [-0.01, -0.11, 0.0], "O150": [-0.84, 0.32, 0.21], "O143": [1.92, -0.59, 0.7], "Si171": [-1.0, 2.11, 0.38], "O203": [0.35, 2.19, 1.42], "O125": [-0.14, -0.38, 2.79], "O257": [1.76, 2.01, -0.94], "Hf1": [-2.01, -0.16, 2.05], "O212": [-0.73, 2.57, -1.17], "Hf10": [1.61, 0.81, 2.32], "Si151": [2.61, -1.3, -0.66], "O245": [1.5, -2.07, -1.6], "O251": [-2.46, 1.61, 1.09], "Si163": [0.63, 2.42, -2.02], "O223": [-1.82, -2.33, 1.35], "O200": [0.75, -3.06, 0.94], "O146": [0.37, 1.31, -3.17], "O216": [3.09, 1.82, 1.17], "O109": [2.21, -0.9, 3.52], "O95": [0.93, 1.92, 4.06], "O114": [3.28, 1.29, 3.59]}}, "change of HSE06's formation energy in a cell of twice the area, eV": 0.02, "higher_forms_without_the_electronic_search": {"HSE06": [{"eV_higher": 0.07, "net_spin_moment_mu_B": 0, "new_bonds_angstrom": {"Hf4–O91": 2.32, "O150–H262": 0.98}, "broken_bonds_angstrom": {"Hf4–O143": 3.23, "Hf9–O91": 2.88, "Hf10–O150": 3.2}}], "r²SCAN": [{"eV_higher": 0.13, "net_spin_moment_mu_B": 0, "new_bonds_angstrom": {"Hf4–O91": 2.36, "O150–H262": 0.98}, "broken_bonds_angstrom": {"Hf4–O143": 3.21, "Hf9–O91": 2.83, "Hf10–O150": 3.22}}, {"eV_higher": 0.81, "net_spin_moment_mu_B": 0, "new_bonds_angstrom": {"O150–Si174": 1.86, "O150–H262": 0.97}, "broken_bonds_angstrom": {"Hf2–O99": 3.13, "Hf10–O150": 4.35, "O150–Si171": 3.42}}, {"eV_higher": 1.2, "net_spin_moment_mu_B": 0, "new_bonds_angstrom": {"O200–H262": 0.97}}, {"eV_higher": 1.61, "net_spin_moment_mu_B": 0, "new_bonds_angstrom": {"O124–H262": 0.98}, "broken_bonds_angstrom": {"Hf11–O124": 3.03}}]}}, {"charge": "0", "formation_energy_eV": {"HSE06": 1.07, "HISS": 1.08, "r²SCAN": 1.1}, "in_HSE06": {"net_spin_moment_mu_B": 1, "atoms": [{"atom": "H262", "bonds_angstrom": {"O150": 1.003}, "iao_charge": 0.38}, {"atom": "Hf10", "bonds_angstrom": {"O203": 2.144, "O143": 2.153, "O216": 2.156, "O125": 2.164, "O114": 2.237, "O109": 2.258, "O95": 2.412}, "iao_charge": 1.44, "iao_charge_in_the_clean_stack": 1.65}, {"atom": "Hf4", "bonds_angstrom": {"O208": 1.998, "O122": 2.015, "O113": 2.176, "O109": 2.196, "O200": 2.219, "O248": 2.278}, "iao_charge": 1.42, "iao_charge_in_the_clean_stack": 1.61}, {"atom": "O143", "bonds_angstrom": {"Si151": 1.614, "Hf10": 2.153}, "bond_angles_degrees": [137.2], "iao_charge": -0.88, "iao_charge_in_the_clean_stack": -0.8}, {"atom": "O150", "bonds_angstrom": {"H262": 1.003, "Si171": 1.773, "Hf1": 2.176}, "bond_angles_degrees": [96.4, 114.5, 122.0], "iao_charge": -0.79, "iao_charge_in_the_clean_stack": -0.81}], "new_bonds_angstrom": {"O150–H262": 1.0}, "broken_bonds_angstrom": {"Hf4–O143": 3.15, "Hf10–O150": 3.25}, "largest_move_of_a_host_atom_angstrom": {"within 5 Å": 0.89, "beyond": 0.31}, "hirshfeld_spins": {"Hf10": 0.37, "Hf4": 0.35, "O143": 0.06}, "hyperfine_couplings_MHz": [{"atom": "Hf4", "isotope": "Hf-177", "isotropic": 265.6, "principal_values": [250.2, 262.0, 284.7]}, {"atom": "Hf10", "isotope": "Hf-177", "isotropic": 142.0, "principal_values": [122.9, 141.8, 161.4]}, {"atom": "O109", "isotope": "O-17", "isotropic": -21.3, "principal_values": [-30.4, -17.2, -16.3]}, {"atom": "O143", "isotope": "O-17", "isotropic": -10.7, "principal_values": [-28.8, -1.8, -1.5]}], "localised_orbitals": [{"eV": 4.24, "spin": "up", "filling": 1.0, "share_on_the_near_atoms": 0.46, "largest_shares": {"Hf10": 0.3, "Hf4": 0.29, "O143": 0.1, "O109": 0.09}}], "included_correction_for_periodic_images_eV": 0.0, "near_atoms_angstrom": {"H262": [0.0, 0.0, 0.0], "O150": [-0.92, 0.35, 0.18], "O143": [1.51, -0.17, 0.17], "Si171": [-1.03, 2.11, 0.35], "O203": [0.34, 2.17, 1.38], "Si151": [2.37, -1.16, -0.76], "Hf10": [1.64, 0.65, 2.15], "O125": [-0.13, -0.42, 2.78], "Hf1": [-1.99, -0.13, 2.02], "O212": [-0.75, 2.57, -1.2], "O245": [1.41, -2.11, -1.72], "O257": [1.8, 2.28, -1.05], "O251": [-2.5, 1.65, 1.09], "O223": [-1.81, -2.34, 1.36], "O200": [0.75, -3.05, 0.98], "Si163": [0.61, 2.51, -2.07], "O146": [0.46, 1.32, -3.18], "O216": [3.12, 1.82, 1.11], "O208": [3.23, -2.07, 0.26], "Hf4": [2.56, -2.42, 2.11], "O109": [2.19, -0.93, 3.67], "O95": [0.92, 1.98, 4.04], "O113": [1.06, -3.16, 3.5], "O114": [3.28, 1.27, 3.54], "O248": [2.67, -4.57, 1.36], "O122": [4.43, -2.58, 2.83]}}, "change of HSE06's formation energy in a cell of twice the area, eV": -0.04, "higher_forms_without_the_electronic_search": {"r²SCAN": [{"eV_higher": 1.14, "net_spin_moment_mu_B": 1}]}}, {"charge": "−1", "formation_energy_eV": {"HSE06": 4.64, "HISS": 5.32, "r²SCAN": 3.8}, "in_HSE06": {"net_spin_moment_mu_B": 0, "atoms": [{"atom": "H262", "bonds_angstrom": {"Si174": 1.637, "Hf2": 2.115}, "bond_angles_degrees": [100.7], "iao_charge": -0.28}, {"atom": "Hf2", "bonds_angstrom": {"O261": 2.019, "O124": 2.039, "O112": 2.043, "H262": 2.115, "O201": 2.153, "O110": 2.232, "O188": 2.271}, "iao_charge": 1.54, "iao_charge_in_the_clean_stack": 1.6}, {"atom": "O99", "bonds_angstrom": {"Hf18": 2.053, "Hf7": 2.131, "Hf11": 2.149}, "bond_angles_degrees": [105.2, 125.9, 128.9], "iao_charge": -0.79, "iao_charge_in_the_clean_stack": -0.81}], "new_bonds_angstrom": {"Hf2–H262": 2.12, "Si174–H262": 1.64}, "broken_bonds_angstrom": {"Hf2–O99": 3.06}, "largest_move_of_a_host_atom_angstrom": {"within 5 Å": 0.34, "beyond": 0.07}, "localised_orbitals": [{"eV": 0.7, "spin": "both", "filling": 1.0, "share_on_the_near_atoms": 0.86, "largest_shares": {"H262": 0.41, "O258": 0.1, "O261": 0.1, "O223": 0.08}}], "included_correction_for_periodic_images_eV": 0.06, "near_atoms_angstrom": {"O150": [-0.43, 0.55, 0.71], "O143": [2.06, -0.65, 0.69], "Si171": [-0.94, 2.19, 0.47], "Hf10": [1.27, 0.73, 2.0], "Hf1": [-2.01, -0.17, 1.94], "O257": [1.8, 2.0, -0.96], "O212": [-0.73, 2.54, -1.12], "O203": [0.53, 2.53, 1.36], "O125": [-0.21, -0.52, 2.89], "O245": [1.55, -2.08, -1.66], "Si151": [2.68, -1.38, -0.68], "O251": [-2.48, 1.64, 1.01], "Si163": [0.62, 2.4, -1.97], "O223": [-1.79, -2.3, 1.43], "O200": [0.77, -3.01, 0.97], "O146": [0.34, 1.31, -3.15], "Si174": [-3.17, -2.59, 0.53], "Hf7": [-2.87, 3.14, 2.46], "H262": [-2.86, -4.2, 0.67], "O261": [-4.68, -3.04, 1.15], "O124": [-2.38, -4.85, 2.91], "O201": [-3.85, 4.6, 1.34], "O110": [-4.57, -3.19, 3.72], "Hf2": [-4.27, -4.74, 2.15], "O99": [-3.55, 4.3, 4.11], "Hf11": [-1.84, 5.43, 4.75], "O188": [5.33, -5.44, 0.78], "O112": [5.53, -5.46, 3.38], "Hf18": [-5.41, 4.35, 4.97]}}, "change of HSE06's formation energy in a cell of twice the area, eV": -0.01, "higher_forms_without_the_electronic_search": {"r²SCAN": [{"eV_higher": 0.31, "net_spin_moment_mu_B": 0, "new_bonds_angstrom": {"Si170–H262": 1.46}, "broken_bonds_angstrom": {"Si170–O248": 3.14}}, {"eV_higher": 0.59, "net_spin_moment_mu_B": 0, "new_bonds_angstrom": {"Si174–H262": 1.51}}, {"eV_higher": 0.64, "net_spin_moment_mu_B": 0, "new_bonds_angstrom": {"Hf18–O129": 2.78, "Si171–H262": 1.45}, "broken_bonds_angstrom": {"Si171–O203": 2.7, "Si171–O251": 2.4}}, {"eV_higher": 0.69, "net_spin_moment_mu_B": 0, "new_bonds_angstrom": {"Hf1–H262": 2.04, "Hf2–O223": 2.25, "Si174–H262": 1.66}, "broken_bonds_angstrom": {"Hf1–O223": 3.65, "Hf2–O99": 3.34}}, {"eV_higher": 1.13, "net_spin_moment_mu_B": 0, "new_bonds_angstrom": {"Hf4–H262": 1.91, "Hf5–O95": 2.83, "Hf10–H262": 1.92}}, {"eV_higher": 1.38, "net_spin_moment_mu_B": 0, "new_bonds_angstrom": {"Si160–H262": 1.5}}, {"eV_higher": 1.73, "net_spin_moment_mu_B": 0, "new_bonds_angstrom": {"Hf4–H262": 2.01, "Hf8–O208": 2.07, "Si151–H262": 1.57}}, {"eV_higher": 2.27, "net_spin_moment_mu_B": 0, "new_bonds_angstrom": {"O150–H262": 1.03}, "broken_bonds_angstrom": {"Hf4–O143": 3.15, "Hf10–O150": 3.28}}]}}], "charges_tried_and_not_held": {"r²SCAN": {"+2": "a hole lay in the stack's own filled states, wholly or in part"}}, "agreement_of_the_functionals": {"formation_energies_of_one_sign": "3 of 3"}, "run_times": ["r²SCAN relaxation in our DFT code (261 atoms): 95 s on 16 vCPUs (AMD EPYC).", "search of the defect's forms with the learned potential PET-MAD, 2 runs (262 atoms): 588 to 747 s each on 16 vCPUs (AMD EPYC).", "r²SCAN single point with a search for lower states in our DFT code (261 atoms): 261 s on 16 vCPUs (AMD EPYC).", "r²SCAN rough single points on the proposed forms in our DFT code, 8 runs (262 atoms): 61 to 748 s each on 16 vCPUs (AMD EPYC, AMD EPYC 9755, Intel Xeon, Intel Xeon 6975P-C).", "r²SCAN relaxation in our DFT code, 34 runs (261 to 262 atoms): 14 to 42 s each on one H100.", "relaxations with a learned potential, and not DFT, 6 runs (262 atoms): 8 to 17 s each on one shared H100.", "r²SCAN single point with a search for lower states in our DFT code, 3 runs (262 atoms): 18 to 20 s each on one H100.", "HSE06 relaxation in our DFT code (261 atoms): 481 s on 32 vCPUs (AMD EPYC).", "HSE06 single point with a search for lower states in our DFT code (261 atoms): 63 s on one H200.", "HSE06 relaxation in our DFT code, 7 runs (262 to 523 atoms): 19 to 169 s each on one H100.", "HSE06 single point with a search for lower states in our DFT code, 5 runs (262 atoms): 60 to 192 s each on one H100.", "HISS single point with a search for lower states in our DFT code, 3 runs (262 atoms): 76 to 80 s each on one H100.", "HISS single point with a search for lower states in our DFT code (261 atoms): 75 s on one H200.", "TASK single point with a search for lower states in our DFT code, 3 runs (262 atoms): 19 to 22 s each on one H100.", "TASK single point with a search for lower states in our DFT code (261 atoms): 414 s on 16 vCPUs (AMD EPYC).", "HSE06 relaxation in our DFT code (522 atoms): 42 s on one H200."]}